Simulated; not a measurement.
{"formula": "KPu2F8", "space_group": "C2/m", "property": "magnetic ground state among collinear orders", "method": {"name": "r²SCAN+U (U = 1 eV on Pu)", "program": "dft", "known_error": "Our tests don't give its error for the magnetic order of a compound of Np or Pu, and it can choose the wrong order, or give one to a crystal that really has none."}, "notes": ["The moments are spins alone, and a site's is that within a sphere whose radius is about 0.4 of its atom's shortest bond.", "The values with spin–orbit coupling rest on a further run, with no atom moved and the spins started along c. All the others leave it out. A small change in an actinide's spin doesn't show that the coupling matters little.", "The polarisation is averaged over about 0.1 eV.", "The moments on plutonium are the spins alone, without the orbital moment, which opposes the spin and is usually as large or larger. The real moments on plutonium, and their order, may be quite different, or they may vanish."], "caution": "Some of these results are doubtful; see the notes after them.", "values": {"magnetic_order": "ferromagnetic", "kind_of_order_is_decided_in_this_method": false, "net_moment_μB_per_formula_unit": 9.0, "magnetisation_T": 0.63, "site_moments_μB": {"Pu": 4.02}, "spin_polarisation_at_fermi_level_percent": 100, "whole_band_gap_of_the_insulating_spin_eV": 6.07, "with_spin_orbit": {"sizes_of_spin_moments_μB": {"Pu": 3.86}, "net_spin_moment_μB_per_formula_unit": 8.68}, "without_it_on_the_same_k_points": {"sizes_of_spin_moments_μB": {"Pu": 4.02}, "net_spin_moment_μB_per_formula_unit": 9.0}, "list_of_orders": [{"order": "parallel spins", "energy_meV_per_magnetic_atom": 0}, {"order": "spins opposed in none of the Pu–Pu pairs at 3.84 Å, none at 3.89 Å and all at 4.39 Å", "energy_meV_per_magnetic_atom": 1.4}, {"order": "spins opposed in none of the Pu–Pu pairs at 3.84 Å, all at 3.89 Å and none at 4.39 Å", "energy_meV_per_magnetic_atom": 3.4}, {"order": "spins opposed in none of the Pu–Pu pairs at 3.84 Å, all at 3.89 Å and all at 4.39 Å", "energy_meV_per_magnetic_atom": 4.6}]}, "structure": {"cell": {"a": 7.112, "b": 10.832, "c": 4.388, "beta": 100.28}, "sites": [["K", "2a", 0, 0, 0], ["Pu", "4h", 0, 0.3229, 0.5], ["F", "4g", 0, 0.2564, 0], ["F", "4i", 0.3878, 0, 0.2304], ["F", "8j", 0.192, 0.1452, 0.5784]], "relaxed_in": "r²SCAN+U (U = 1 eV on Pu)", "starting_structure": "a calculated one from the Alexandria database"}, "ground_state": {"method": "r²SCAN+U", "program": "dft", "energy_above_hull_meV_per_atom": 14}, "notes_on_the_results": {"notes": ["By their coarse meshes of k-points, the list's energies can be several meV off.", "The magnetic order is undecided, since the lowest states are too close to rank with confidence. One of them has opposed spins and no net moment, and the values are for another. The pairs that F bridges at over 140° are Pu–F–Pu at 4.39 Å (144°).", "This is the lowest state found from eight collinear starts. The list's distances and energies, per Pu, are from rougher runs with fewer k-points, on the structure relaxed from parallel spins. With the two compared states relaxed and with the full k-points, the best other state lies 1.5 meV per Pu higher. The list leaves out further states, from +9.7 up.", "An order of the f orbitals shifts atoms by up to 0.04 Å, which is averaged out in the structure that is given. Before that averaging, Pu has 8 F at 2.29 to 2.36 Å.", "The electrons with a U may settle in several states, and this is the lowest that a search found in this cell. The orbitals with a U have less symmetry than the starting structure, and the atoms were free to follow.", "The ground state's Fermi level lies about 0.1 eV above a gap of about 1.5 eV, with 1 electron between them for every 11 atoms, and less than 0.1 eV below a gap of about 0.7 eV, with 1 hole between them for every 11 atoms. It is a half-metal, with its gap in the minority spin.", "The crystal comes out as a metal with its U, which suits insulators: a U favours moments, and an order of charges or orbitals that would open a gap can be missed."]}}